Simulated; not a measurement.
{"formula": "AgVTeO5", "space_group": "P2_1/c", "property": "spin–orbit splittings at the band edges", "method": {"name": "r²SCAN with spin–orbit coupling", "program": "dft", "known_error": "In our tests on 11 semiconductors with no atom heavier than tellurium, r²SCAN's split-off energies were typically 5% under the measured ones (in Carrier and Wei, arXiv:cond-mat/0403409), while its gaps are usually too narrow, and its spin splittings have had only one test against measurement (Sakano et al., arXiv:1205.3005)."}, "notes": ["The bands, and so the gap, were made self-consistent with spin–orbit coupling, with no atom moved.", "The crystal has an inversion, which with time reversal keeps every level twofold, so no band's spins are split.", "Coordinates of k are in the reciprocal axes of the conventional cell.", "The remaining notes are on the crystal's structure and ground state.", "r²SCAN puts Cu's and Ag's filled d levels too high, so such a compound's gap is typically 0.8 to 1.5 eV too narrow, and can close."], "structure": {"cell": {"a": 5.73, "b": 11.64, "c": 6.83, "beta": 102.21}, "sites": [["Ag", "4e", 0.1982, 0.2181, 0.1971], ["V", "4e", 0.3199, 0.6221, 0.5854], ["Te", "4e", 0.2436, 0.5602, 0.101], ["O", "4e", 0.1246, 0.0895, 0.5164], ["O", "4e", 0.1367, 0.7113, 0.6685], ["O", "4e", 0.1601, 0.5503, 0.3593], ["O", "4e", 0.4363, 0.5216, 0.7762], ["O", "4e", 0.4605, 0.1963, 0.9761]], "relaxed_in": "r²SCAN", "starting_structure": "a calculated one from the Materials Project"}, "values": {"r²SCAN_gap_without_the_coupling_eV": 2.64, "r²SCAN_gap_with_the_coupling_eV": 2.6, "valence_top_at": "Γ", "conduction_bottom_at": "near k = (0.2, 0.01, 0.4)", "valence_spin_splitting_meV": 0, "valence_spin_splitting_coefficient_α_eV_Å": 0, "conduction_spin_splitting_meV": 0, "conduction_spin_splitting_coefficient_α_eV_Å": 0}, "ground_state": {"method": "r²SCAN", "program": "dft", "energy_above_hull_meV_per_atom": 0, "magnetic_order": "none"}, "notes_on_the_results": {"notes": ["Without the coupling, neither edge is a threefold level that lies clear of the other bands, so no split-off energy is given."]}, "run_times": {"this_property": ["r²SCAN+SOC single point with band energies (32 atoms, 24 k-points, with a search for the band edges over many further k-points): 35 s on 16 vCPUs (AMD EPYC)."]}}